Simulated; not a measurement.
{"formula": "VFe4Co", "space_group": "P4/mmm", "property": "electric field gradients and quadrupole couplings", "method": {"name": "r²SCAN", "program": "dft", "known_error": "In our tests on 74 crystals, none a known magnet or with a U, 83 quadrupole couplings lay typically 10% from the measured ones, but small ones can be far off, and in four salts with nearly degenerate d orbitals Fe's Mössbauer splittings were mostly 1.6 to 3 times too large."}, "notes": ["The gradients are for atoms at rest. Vzz is the tensor's principal value of largest size. A coupling is the size of eQVzz/h, for the isotope's tabulated quadrupole moment Q (Stone, IAEA, INDC(NDS)-0833, 2021). A site's number counts its element's sites in the structure's order.", "The gradients are those of the magnetic state, whose order, uneven filling of the orbitals or slight distortion can give a site a gradient or an asymmetry that the structure's symmetry forbids. Where it makes a site's atoms differ, the largest is given. An NQR line leaves out the hyperfine field of that order, which would split it.", "The remaining notes are on the crystal's structure and ground state.", "r²SCAN puts the magnetic metals Cr, Fe and Co too low in energy beside many of their compounds, so one that has been made can seem unstable, most of all where that element is among its competing phases.", "r²SCAN can give a metal moments that are too large, or that the real one lacks, and can choose the wrong order."], "caution": "Some of these results are doubtful; see the notes after them.", "structure": {"cell": {"a": 2.882, "c": 8.56}, "sites": [["V", "1a", 0, 0, 0], ["Fe", "2g", 0, 0, 0.3382], ["Fe", "2h", 0.5, 0.5, 0.1693], ["Co", "1d", 0.5, 0.5, 0.5]], "relaxed_in": "r²SCAN", "starting_structure": "a calculated one from the Alexandria database"}, "values": {"sites": {"V": {"Vzz_1e21_V_per_m2": 0.94, "asymmetry": 0.0, "Vzz_axis": "along c", "isotope": "51V", "quadrupole_coupling_size_MHz": 1.19, "highest_NQR_line_MHz": 0.255}, "Fe1": {"Vzz_1e21_V_per_m2": 0.19, "asymmetry": 0.0}, "Fe2": {"Vzz_1e21_V_per_m2": -1.12, "asymmetry": 0.0}, "Co": {"Vzz_1e21_V_per_m2": -0.86, "asymmetry": 0.0, "isotope": "59Co", "quadrupole_coupling_size_MHz": 8.74, "highest_NQR_line_MHz": 1.87}}}, "ground_state": {"method": "r²SCAN", "program": "dft", "energy_above_hull_meV_per_atom": 20, "magnetic_order": "ferrimagnetic"}, "notes_on_the_results": {"notes": ["By Löwdin's projections, V's d orbitals hold 3.96 electrons, and dxy + dx²−y² − (dxz + dyz)/2 − dz² is +0.06, with z along the axis of Vzz. These counts move charge from anions to cations, so they compare only between sites with like neighbours, and to about 0.03 electron. A positive imbalance makes Vzz more positive, but uneven p orbitals, which aren't counted, often outweigh it.", "At Fe1, Fe2 and Co, a coarser mesh of k-points may change the gradient by up to a quarter, or by 0.04 × 10²¹ V/m² where it is small."]}, "run_times": {"this_property": ["r²SCAN single point with electric field gradients, 2 runs (6 atoms, spin-polarised): 29 s (2,560 k-points) and 54 s (5,488 k-points) on 16 vCPUs (AMD EPYC).", "r²SCAN single point (6 atoms, 1,152 k-points, spin-polarised): 69 s on 4 vCPUs (AMD EPYC).", "Together these used 27 vCPU-minutes."]}}